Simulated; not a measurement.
{"formula": "Nb2VCo3", "space_group": "P6_3/mmc", "property": "relaxed structure and formation energy", "method": {"name": "r²SCAN", "program": "dft", "known_error": "On magnetic metals in our tests, it missed measured formation enthalpies by 0.08 eV per atom and volumes by 2% on average. Its competing phases and elements may have used any of our builds. Put on one zero, their energies agreed within 0.13 meV per atom in nine of ten, but about one magnetic run in fifty ended in another state."}, "notes": ["A learned potential took the relaxation's first steps, and DFT finished it. No distortion of lower symmetry was looked for, except any that an order of spins or orbitals brings, so the crystal may be unstable against one.", "The hull is built from a list of measured and predicted phases of these elements, in the same method. Most of those were relaxed by a learned potential and then loosely by DFT, which in a few left the potential's cell as it was.", "In our tests the cohesive energies of 22 transition metals missed by 0.4 eV per atom on average, and a compound carries its elements' errors in proportion.", "The states at the Fermi level are averaged over about 0.1 eV.", "The formation energy is relative to bcc Nb, bcc V and ferromagnetic fcc Co (lower in r²SCAN than its usual form).", "Our list of phases has no other structure of this formula, so none was compared.", "r²SCAN puts the magnetic metals Cr, Fe and Co too low in energy beside many of their compounds, so one that has been made can seem unstable, most of all where that element is among its competing phases. In our tests, the formation energies of CoSb, Co₂P, Zr₂Co, HfCo₂, FeGe, FeSi and Cr₃Si lay about 0.1 to 0.2 eV per atom above measured ones, but those of Pt's alloys with Cr or Fe (CrPt₃, FePt, FePt₃ and Fe₃Pt) lay about as far below.", "r²SCAN can give a metal moments that are too large, or that the real one lacks, and can choose the wrong order."], "caution": "Some of these results are doubtful; see the notes after them.", "structure": {"cell": {"a": 4.898, "c": 7.65}, "sites": [["Nb", "4f", "1/3", "2/3", 0.0634], ["V", "2a", 0, 0, 0], ["Co", "6h", 0.8283, 0.6566, 0.25]], "relaxed_in": "r²SCAN", "before_relaxation": {"source": "a calculated one from the Open Quantum Materials Database", "space_group": "P6_3/mmc", "cell": {"a": 4.89, "c": 7.614}, "sites": [["Nb", "4f", "1/3", "2/3", 0.0628], ["V", "2a", 0, 0, 0], ["Co", "6h", 0.8279, 0.6558, 0.25]]}}, "values": {"formation_energy_eV_per_atom": -0.122, "energy_above_hull_meV_per_atom": 15, "cohesive_energy_eV_per_atom": 5.41, "band_gap_eV": 0.0, "states_at_fermi_level_per_eV_per_atom": 0.94, "unenhanced_sommerfeld_coefficient_mJ_per_K2_per_mol_of_atoms": 2.21, "density_g_per_cm3": 8.64, "volume_Å3_per_atom": 13.24, "magnetic_order": "ferrimagnetic", "kind_of_order_is_decided_in_this_method": true, "net_moment_μB_per_formula_unit": 1.21, "dimensions_of_bonding": 3, "is_polar": false, "nearest_neighbours_Å": {"Co–Co": 2.37, "V–Co": 2.4, "Nb–Co": 2.76}, "neighbours": {"Nb": "9 Co (3 at 2.76 and 6 at 2.83 Å), 4 Nb (1 at 2.86 and 3 at 2.99 Å) and 3 V at 2.87 Å", "V": "6 Co at 2.40 Å and 6 Nb at 2.87 Å [icosahedron]", "Co": "4 Co (2 at 2.37 and 2 at 2.52 Å), 2 V at 2.40 Å and 6 Nb (2 at 2.76 and 4 at 2.83 Å) [icosahedron]"}, "shortest_distances_of_other_pairs_Å": {"V–V": 3.83}, "lowest_mixture_of_other_formulas": [{"formula": "NbCo", "space_group": "Pm-3m", "share_of_atoms": 0.667, "formation_energy_eV_per_atom": -0.127, "structure_is_from": "the Materials Project"}, {"formula": "VCo", "space_group": "Pm-3m", "share_of_atoms": 0.333, "formation_energy_eV_per_atom": -0.155, "structure_is_from": "the Materials Project"}], "energy_above_that_mixture_meV_per_atom": 15}, "notes_on_the_results": {"notes": ["The relaxed crystal is itself among the listed phases, one from OQMD.", "In its magnetic order, a distortion strains the crystal by up to 1.6%, which is averaged out in the structure that is given."]}, "run_times": {"relaxation_and_ground_state": ["The learned potential PET-OMat, first guess at the structure, which DFT may not use (12 atoms): 8 s on 4 vCPUs (AMD EPYC).", "r²SCAN single point (12 atoms, 75 k-points, spin-polarised): 17 s on 4 vCPUs (AMD EPYC 9R45).", "r²SCAN single point (12 atoms, 384 k-points, spin-polarised, light settings): 34 s on 16 vCPUs (AMD EPYC).", "r²SCAN relaxation (12 atoms, 320 k-points, spin-polarised, 5 steps): 33 s on 4 vCPUs (Intel Xeon 6975P-C).", "r²SCAN relaxation (12 atoms, 320 k-points, spin-polarised, 6 steps): 5 s on one H100 GPU.", "r²SCAN single point, 9 runs (12 atoms): from 11 s (384 k-points, light settings) to 51 s (384 k-points, spin-polarised, light settings) on 4 vCPUs, summing to 5.4 min.", "r²SCAN single point, 59 runs (12 atoms, spin-polarised): from 10 s to 2.0 min (both of those: 384 k-points, light settings) on 16 vCPUs, summing to 44 min.", "r²SCAN single point (12 atoms, 700 k-points, spin-polarised): 17 s on 16 vCPUs (Intel Xeon).", "r²SCAN relaxation, 5 runs (12 atoms, spin-polarised): from 11 s (320 k-points, 6 steps) to 3.8 min (700 k-points, 8 steps) on 16 vCPUs (AMD EPYC), summing to 5.5 min.", "r²SCAN single point with band energies (12 atoms, 600 k-points, bands at 262 k-points, spin-polarised): 38 s on 16 vCPUs (AMD EPYC).", "Together these used 14 vCPU-hours and 5 s of an H100."]}}